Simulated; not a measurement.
{"formula": "Sb3SeBr4Cl3", "space_group": "P3m1", "property": "relaxed structure and formation energy", "method": {"name": "r²SCAN+rVV10", "program": "our DFT code", "known_error": "On layered crystals in our tests, it missed measured formation enthalpies by 0.08 eV per atom and volumes by 1.9% on average. Its competing phases and elements may have used any of our builds. Put on one zero, their energies agreed within 0.13 meV per atom in nine of ten, but about one magnetic run in fifty ended in another state."}, "notes": ["A learned potential took the relaxation's first steps, and DFT finished it. No distortion of lower symmetry was looked for, except any that an order of spins or orbitals brings, so the crystal may be unstable against one.", "The values with spin–orbit coupling rest on a further run, with no atom moved. All the others leave it out. In our tests on six compounds, our DFT code and VASP differed by 0.01 eV per atom on average in the coupling's effect on the formation energy.", "The hull is built from a list of measured and predicted phases of these elements, in the same method. Most of those were relaxed by a learned potential and then loosely by DFT, which in a few left the potential's cell as it was.", "A label such as Br1 counts that element's sites, in the structure's order.", "Our list of phases has no other structure of this formula, so none was compared.", "The gap of a halide in r²SCAN+rVV10 is typically 25 to 35% too narrow, by our tests.", "With spin–orbit coupling a gap in r²SCAN+rVV10 is usually too narrow, so it needn't be nearer the real one than the gap without."], "values": {"formation_energy_eV_per_atom": -0.717, "energy_above_hull_meV_per_atom": 58, "cohesive_energy_eV_per_atom": 2.62, "band_gap_eV": 2.04, "gap_is_direct": false, "least_direct_gap_eV": 2.34, "density_g_per_cm3": 4.21, "volume_Å3_per_atom": 31.21, "magnetic_order": "none", "formation_energy_with_spin_orbit_eV_per_atom": -0.707, "band_gap_with_spin_orbit_eV": 1.9, "least_direct_gap_with_spin_orbit_eV": 2.2, "dimensions_of_bonding": 2, "is_polar": true, "nearest_neighbours_Å": {"Sb–Cl": 2.68, "Sb–Se": 2.75, "Sb–Br": 2.83}, "neighbours": {"Sb": "2 Cl at 2.68 Å, 1 Se at 2.75 Å and 3 Br (2 at 2.83 and 1 at 3.01 Å) [SbCl₂SeBr₃ octahedron]", "Se": "3 Sb at 2.75 Å", "Br1": "3 Sb at 3.01 Å", "Br2": "2 Sb at 2.83 Å (92° apart)", "Cl": "2 Sb at 2.68 Å (92° apart)"}, "shortest_distances_of_other_pairs_Å": {"Sb–Sb": 3.86}, "lowest_mixture_of_other_formulas": [{"formula": "SbBr3", "space_group": "Pnma", "share_of_atoms": 0.364, "formation_energy_eV_per_atom": -0.663, "structure_is_from": "the Materials Project"}, {"formula": "SbCl3", "space_group": "Pnma", "share_of_atoms": 0.364, "formation_energy_eV_per_atom": -1.099, "structure_is_from": "the Materials Project"}, {"formula": "SbSeBr", "space_group": "Pnma", "share_of_atoms": 0.273, "formation_energy_eV_per_atom": -0.494, "structure_is_from": "the Materials Project"}], "energy_above_that_mixture_meV_per_atom": 58}, "structure": {"cell": {"a": 7.948, "c": 6.275}, "sites": [["Sb", "3d", 0.1617, 0.8383, 0], ["Se", "1a", 0, 0, 0.2565], ["Br", "1b", "1/3", "2/3", 0.7028], ["Br", "3d", 0.5049, 0.4951, 0.2492], ["Cl", "3d", 0.8428, 0.1572, 0.7562]], "relaxed_in": "r²SCAN+rVV10", "before_relaxation": {"source": "a calculated one from the Open Quantum Materials Database", "space_group": "P3m1", "cell": {"a": 8.086, "c": 6.662}, "sites": [["Sb", "3d", 0.1612, 0.8388, 0], ["Se", "1a", 0, 0, 0.2448], ["Br", "1b", "1/3", "2/3", 0.7208], ["Br", "3d", 0.5, 0.5, 0.2365], ["Cl", "3d", 0.8448, 0.1552, 0.7717]]}}, "notes_on_the_results": {"notes": ["Through its 1 Se, 3 Br and 2 Cl, Sb shares edges with 4 Sb.", "The strongest bonds, judged by their lengths, form layers, and the shortest contact between those is Br–Br at 3.70 Å.", "The formation energy is relative to rhombohedral Sb, trigonal Se, solid Br₂ and Cl₂ molecules.", "No moments survive from a start with parallel spins.", "The band gap is indirect, from K to A. The least direct gap lies at A."]}, "run_times": {"relaxation_and_ground_state": ["The learned potential PET-MAD, first guess at the structure, which DFT may not use (11 atoms): 18 s on 4 vCPUs (AMD EPYC).", "Our DFT code, r²SCAN+rVV10 single point, 2 runs (11 atoms, 36 k-points): 16 s (spin-polarised) and 16 s on 4 vCPUs (Intel Xeon).", "Our DFT code, r²SCAN+rVV10 relaxation (11 atoms, 36 k-points, 9 steps): 24 s on 4 vCPUs (Intel Xeon).", "Our DFT code, r²SCAN+rVV10 relaxation (11 atoms, 150 k-points, 2 steps): 13 s on 16 vCPUs (Intel Xeon).", "Our DFT code, r²SCAN+rVV10 single point with band energies, 2 runs (11 atoms, 36 k-points): 7 s (bands at 42 k-points) and 14 s (bands at 52 k-points) on 16 vCPUs.", "Our DFT code, r²SCAN+rVV10 single point with band energies (11 atoms, 36 k-points, bands at 6 k-points): 8 s on 4 vCPUs (Intel Xeon).", "Our DFT code, r²SCAN+rVV10+SOC single point with band energies, 2 runs (11 atoms, 36 k-points): 23 s (bands at 9 k-points) and 25 s (with a search for the band edges over many further k-points) on 16 vCPUs (Intel Xeon).", "Together these used 27 vCPU-minutes."]}}